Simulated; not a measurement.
{"formula": "SrSmAlO4", "space_group": "I4mm", "property": "refractive index and optical absorption", "method": {"name": "r²SCAN by independent particles, moved to HSE06's gap, without excitons, local fields, phonons or spin–orbit coupling", "program": "our DFT code", "known_error": "We have no test with 4f electrons held in the core, and in our tests on 54 other crystals with direct gaps over 1.2 eV, it missed the refractive index measured below the gap by 3% on average."}, "notes": ["The 4f electrons of Sm are held in the core, so every transition from or to them is missing, and the real crystal can absorb light below these onsets.", "Coordinates of k are in the reciprocal axes of the conventional cell.", "The remaining notes are on the crystal's structure and ground state.", "Sm is calculated as trivalent, with its 4f electrons held in the core, so their moment and levels are left out. Its PAW file is pslibrary's, regenerated with an added f projector that was set by agreement with VASP.", "Sm's empty 4f level may really lie below the conduction band, and narrow the gap.", "The gap in r²SCAN is usually too narrow, unless a real 4f level lies inside it."], "structure": {"cell": {"a": 3.717, "c": 12.271}, "sites": [["Sr", "2a", 0, 0, 0], ["Sm", "2a", 0, 0, 0.2838], ["Al", "2a", 0, 0, 0.6412], ["O", "2a", 0, 0, 0.4771], ["O", "2a", 0, 0, 0.805], ["O", "4b", 0, 0.5, 0.1512]], "relaxed_in": "r²SCAN", "starting_structure": "a calculated one from the Materials Project"}, "values": {"refractive_index_at_long_wavelengths": 1.92, "electronic_permittivity": 3.7, "refractive_index_at_589_nm": 1.95, "refractive_index_at_589_nm_by_polarisation": {"across c": 1.94, "along c": 1.97}, "birefringence_at_long_wavelengths": 0.032, "birefringence_at_589_nm": 0.033, "abbe_number": 48, "onset_of_direct_absorption_at_1_per_μm_eV": 5.9, "onset_above_band_gap_eV": 0.96, "onset_of_direct_absorption_at_10_per_μm_eV": 6.69, "direct_absorption_at_589_nm_per_μm": 0, "efficiency_of_an_ideal_solar_cell_0.5_μm_thick_by_direct_absorption_percent": 0.0}, "ground_state": {"method": "r²SCAN", "program": "our DFT code", "energy_above_hull_meV_per_atom": 8, "magnetic_order_without_4f_moments": "none"}, "notes_on_the_results": {"notes": ["Every transition is moved up by 1.00 eV, which makes the least direct gap 5.21 eV, as in HSE06. The band gap in HSE06 is 4.93 eV, and without phonons nothing is absorbed between the two.", "The transition across r²SCAN's least direct gap, at the zone-boundary point k = (0, 0, 1), is weak: its Kane energy 2|p|²/m is 0.44 eV, as a mean over polarisations (0.66 across c and 0.00 along c). That is summed over the 2 transitions within about 0.03 eV of the lowest. The first transition at that point whose mean Kane energy is 1 eV or more lies 1.31 eV higher.", "Direct absorption that is under 1 per μm, but can still matter in a thick piece, begins at the least direct gap of 5.21 eV.", "Some polarisation reaches 1 per μm at 5.80 eV, and at 6.05 eV all of them do, a spread of 0.24 eV. By axis, it is first reached at 5.80 eV across c and 6.05 eV along c.", "Up to 12 eV, the mean ε₂, smoothed by 0.1 eV, has peaks of 4.1 at 7.4 eV, 5.6 at 9.1 eV and 5.2 at 10.6 eV.", "The onsets share the error of HSE06's gap. In our tests on crystals other than halides to which it gave 4 to 6 eV, HSE06 missed 14 measured band gaps by 0.4 eV on average, nearly always too narrow, and 28 edges of absorption by as much, either way."]}, "run_times": {"this_property": ["Our DFT code, HSE06 single point with band energies (7 atoms, 75 k-points, bands at 5 k-points): 78 s on 16 vCPUs (AMD EPYC).", "Our DFT code, r²SCAN single point with independent-particle optics (7 atoms, 243 k-points, 54 bands, k·p interpolation between the k-points): 47 s on 4 vCPUs (Intel Xeon).", "Our DFT code, r²SCAN single point with independent-particle optics (7 atoms, 243 k-points, 1 k-point for the optics, 23 empty bands): 20 s on 4 vCPUs (Intel Xeon).", "Together these used 25 vCPU-minutes."]}}